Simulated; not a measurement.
{"material": "amorphous Nb₀.₇Mg₀.₃O₂.₀₅ on monolayer MoS₂", "family": "amorphous insulators on monolayer channels", "design": {"channel": "MoS2", "host": "Nb", "guest": "Mg", "share": 0.3, "nitrogen": 0}, "what": "one periodic stack of amorphous Nb₀.₇Mg₀.₃O₂.₀₅ and monolayer MoS₂, with two interfaces", "formula": "Mg11Mo12Nb26H8O80S24", "method": "A stack is periodic, with one perfect trigonal prismatic sheet of 12 formula units between the two faces of a film of the insulator. The film was melted and quenched alone by the learned potential PET-MAD, with every mass set to 25 u, and four hydrogens on each face, which extra anions balance (two H₂O in an oxide). Restraints kept it within 21 Å, the anions apart, and each hydrogen on an anion near its face. That potential, with D3's dispersion, laid the sheet on the film and set the stack's height. Then r²SCAN+rVV10 relaxed its atoms for up to about eight steps at Γ, and r²SCAN at one other k-point lined up the sheet and the film's middle by the potentials at their atoms. The insulator's edges are medians over 6 cells of the glass alone, which PET-MAD quenched and r²SCAN relaxed. They are from PBE0 with 1/ε∞ of exact exchange, in one snapshot of PET-MAD's zero-point and 300 K vibrations. The sheet is cut from the 2H crystal, as r²SCAN+rVV10 relaxes that. Its edges are the free sheet's in HSE06, each moved as spin–orbit coupling moves r²SCAN's. The code is our DFT code, but for the crystal, the spin–orbit shifts and the glass's ε∞, which are VASP's.", "check_against_measurements": {"summary": "This method failed its check, against 20 barriers for holes by photoemission on MoS₂ and WS₂ of one or more layers. A change of insulator was 1.31 eV off (root mean square), where 0.5 was allowed and predicting no change gives 1.28. The values were 1.0 eV off, and the worst, one each of TiO₂ and ZnO, 2.5 eV. Three changes of channel on silica were 0.95 eV off, against 0.57. Six conduction edges by internal photoemission were from 0.4 eV too low to 1.4 eV too high. These figures are from before hydrogen was tethered to the anions in the melt. The channel's gap, which the barrier for electrons subtracts, is unchecked, as are the density, the permittivity and the bonds.", "properties": {}}, "caveats": ["The barriers rest on the dipoles of the film's faces, which the potential and the assumed amount of hydrogen set, and the standard errors leave that out. The potential feels no long-range field, and nothing keeps a film unpolarised. So a stack's barriers are for the film's middle, between faces whose own can differ by 2 eV. An insulator that is grown on a sheet may meet it quite differently, and its screening of the sheet's gap isn't included.", "A stack has a gap if r²SCAN gives it over 0.3 eV at its one k-point. The others are averaged in, and the mean is unsound if they are the majority.", "By our own rule, a cell is partly crystallised if its cations' strongest Bragg peak is over half a perfect crystal's. Glassy ones have 0.15 to 0.4 of it, and some lie between.", "The hybrid's gaps of these glasses can miss those of real films by about 2 eV either way. Silica's is 9.9 eV against a measured 8.9 (Afanas'ev and Stesmans, 2000).", "The quick quench leaves defects in some films, such as molecules of water, or silicon with under four anions."], "this_stack": {"electron_barrier_ev": 0.992, "hole_barrier_ev": 2.466, "r2scan_gap_at_one_k_point_ev": 2.131}, "mean_of_all_stacks": {"electron_barrier_ev": 1.201, "hole_barrier_ev": 2.256, "percent_with_a_gap": 100.0}, "partly_crystallised": false, "strongest_bragg_peak_of_the_cations": 0.224, "closest_pair_across_without_hydrogen": {"atoms": "S–O", "angstrom": 3.14}, "hydrogens_on_no_anion": 0, "oxygens_with_two_or_more_hydrogens": 3, "quench_ps": 15.6, "structure_from_learned_potential": {"lattice_angstrom": [[11.0, 0.0, 0.0], [-5.5, 9.526, 0.0], [0.0, 0.0, 23.57]], "sites_fractional": [["Mo", 0.1688, 0.6916, 0.0559], ["S", 0.8359, 0.3589, 0.9907], ["S", 0.837, 0.3596, 0.1231], ["Mo", 0.3355, 0.0253, 0.0558], ["S", 0.0019, 0.6914, 0.9902], ["S", 0.0035, 0.6936, 0.1221], ["Mo", 0.1697, 0.1938, 0.0551], ["S", 0.8357, 0.8591, 0.9897], ["S", 0.8365, 0.8604, 0.1215], ["Mo", 0.3353, 0.5252, 0.0561], ["S", 0.0021, 0.193, 0.9898], ["S", 0.0028, 0.1922, 0.1218], ["Mo", 0.5021, 0.8587, 0.056], ["S", 0.1686, 0.525, 0.9903], ["S", 0.1693, 0.5261, 0.1222], ["Mo", 0.5025, 0.3608, 0.0568], ["S", 0.1698, 0.0265, 0.9893], ["S", 0.1696, 0.0274, 0.1202], ["Mo", 0.6692, 0.6923, 0.056], ["S", 0.3375, 0.3606, 0.9898], ["S", 0.3349, 0.3595, 0.1221], ["Mo", 0.8362, 0.026, 0.0558], ["S", 0.5022, 0.6919, 0.9901], ["S", 0.502, 0.6924, 0.122], ["Mo", 0.6708, 0.1926, 0.0573], ["S", 0.3354, 0.8584, 0.9897], ["S", 0.3348, 0.8589, 0.1216], ["Mo", 0.8359, 0.5256, 0.0567], ["S", 0.505, 0.1944, 0.9924], ["S", 0.5017, 0.1926, 0.1223], ["Mo", 0.0025, 0.859, 0.0555], ["S", 0.6694, 0.5254, 0.9905], ["S", 0.6692, 0.5268, 0.1227], ["Mo", 0.0028, 0.359, 0.0564], ["S", 0.6695, 0.0265, 0.9905], ["S", 0.6694, 0.0248, 0.1224], ["Mg", 0.4434, 0.9083, 0.7701], ["Nb", 0.3358, 0.0819, 0.3938], ["O", 0.7362, 0.5871, 0.433], ["O", 0.4572, 0.964, 0.6866], ["O", 0.8319, 0.3087, 0.4703], ["O", 0.4845, 0.4916, 0.4633], ["O", 0.9775, 0.5068, 0.7244], ["O", 0.6377, 0.8026, 0.4403], ["O", 0.3765, 0.8468, 0.2509], ["Nb", 0.4857, 0.1597, 0.7169], ["O", 0.4591, 0.5599, 0.7672], ["O", 0.4107, 0.4047, 0.6505], ["O", 0.2344, 0.2358, 0.8528], ["Nb", 0.9535, 0.705, 0.5885], ["O", 0.2396, 0.1373, 0.4518], ["Nb", 0.6703, 0.2162, 0.4132], ["O", 0.2756, 0.9356, 0.4494], ["O", 0.5443, 0.4211, 0.8471], ["O", 0.5145, 0.2505, 0.3686], ["O", 0.7506, 0.4852, 0.2614], ["Nb", 0.5327, 0.8944, 0.6292], ["O", 0.9003, 0.1233, 0.528], ["Nb", 0.9423, 0.6706, 0.447], ["O", 0.9904, 0.1101, 0.4168], ["O", 0.5873, 0.1679, 0.2563], ["O", 0.3094, 0.0102, 0.5513], ["O", 0.6546, 0.5752, 0.7017], ["O", 0.1163, 0.7423, 0.6314], ["O", 0.7792, 0.4312, 0.8031], ["O", 0.8545, 0.5727, 0.5191], ["Nb", 0.6125, 0.4563, 0.6367], ["O", 0.9467, 0.0619, 0.6491], ["O", 0.3434, 0.0266, 0.7693], ["O", 0.4374, 0.2861, 0.7579], ["Mg", 0.3889, 0.5538, 0.6873], ["O", 0.929, 0.8536, 0.5315], ["O", 0.2108, 0.5568, 0.6766], ["O", 0.0165, 0.8622, 0.4326], ["O", 0.6339, 0.5735, 0.5802], ["O", 0.128, 0.9712, 0.2392], ["O", 0.8251, 0.8899, 0.7376], ["O", 0.5095, 0.8284, 0.3514], ["O", 0.0982, 0.9269, 0.8535], ["O", 0.5407, 0.7594, 0.6839], ["O", 0.3876, 0.7848, 0.5862], ["Nb", 0.6385, 0.4666, 0.7784], ["Mg", 0.811, 0.9579, 0.3778], ["O", 0.6509, 0.3432, 0.5715], ["O", 0.3891, 0.5497, 0.3715], ["Nb", 0.5184, 0.8874, 0.436], ["O", 0.1799, 0.3419, 0.2759], ["O", 0.2394, 0.9918, 0.3344], ["O", 0.4118, 0.5907, 0.261], ["O", 0.6977, 0.8977, 0.5892], ["Nb", 0.6046, 0.3128, 0.2923], ["Nb", 0.1388, 0.9698, 0.4984], ["O", 0.1597, 0.3059, 0.6247], ["Nb", 0.277, 0.2198, 0.6132], ["O", 0.1888, 0.0616, 0.6601], ["Nb", 0.5056, 0.1493, 0.5517], ["Nb", 0.0024, 0.959, 0.7014], ["Mg", 0.9452, 0.7657, 0.814], ["O", 0.0288, 0.7986, 0.734], ["O", 0.6031, 0.085, 0.5962], ["O", 0.4289, 0.1534, 0.8671], ["O", 0.024, 0.3457, 0.3752], ["Nb", 0.5827, 0.6194, 0.405], ["O", 0.1491, 0.3716, 0.4737], ["Nb", 0.9605, 0.2327, 0.4624], ["O", 0.7685, 0.3407, 0.353], ["O", 0.6591, 0.3485, 0.7068], ["Nb", 0.1171, 0.686, 0.7105], ["Nb", 0.7989, 0.6573, 0.3043], ["Mg", 0.8387, 0.3975, 0.5468], ["O", 0.4991, 0.035, 0.3921], ["Mg", 0.3712, 0.4031, 0.8184], ["Nb", 0.0566, 0.3902, 0.6466], ["O", 0.739, 0.0829, 0.4136], ["O", 0.3937, 0.2819, 0.5469], ["O", 0.8852, 0.7792, 0.2461], ["O", 0.52, 0.9879, 0.4996], ["O", 0.1219, 0.0975, 0.5537], ["O", 0.3517, 0.7285, 0.4555], ["O", 0.0103, 0.4338, 0.5799], ["O", 0.6266, 0.1378, 0.76], ["Nb", 0.3736, 0.4203, 0.3024], ["Nb", 0.3694, 0.7137, 0.3026], ["O", 0.8407, 0.5452, 0.6275], ["Nb", 0.8193, 0.3022, 0.7539], ["O", 0.7376, 0.6689, 0.8023], ["O", 0.9993, 0.6312, 0.8475], ["O", 0.2661, 0.2628, 0.3582], ["Mg", 0.3036, 0.3262, 0.4817], ["Mg", 0.6297, 0.4713, 0.508], ["O", 0.8872, 0.2619, 0.683], ["O", 0.9149, 0.2736, 0.8041], ["O", 0.5754, 0.8472, 0.7967], ["Mg", 0.2105, 0.547, 0.4187], ["O", 0.1057, 0.0822, 0.76], ["O", 0.0393, 0.5784, 0.4304], ["Nb", 0.2283, 0.0844, 0.8188], ["O", 0.5655, 0.243, 0.475], ["O", 0.9283, 0.6491, 0.3512], ["O", 0.9133, 0.8265, 0.6328], ["O", 0.7474, 0.768, 0.3511], ["O", 0.4412, 0.3221, 0.2608], ["Mg", 0.2992, 0.8229, 0.5195], ["O", 0.4542, 0.2012, 0.6376], ["O", 0.5857, 0.5186, 0.3322], ["O", 0.931, 0.0676, 0.3099], ["Nb", 0.633, 0.7482, 0.7565], ["Nb", 0.0749, 0.2236, 0.3386], ["O", 0.0953, 0.7668, 0.5187], ["Mg", 0.979, 0.4967, 0.3514], ["Nb", 0.8874, 0.9746, 0.5791], ["O", 0.1932, 0.6173, 0.3345], ["O", 0.2527, 0.7416, 0.7638], ["H", 0.4368, 0.9484, 0.2496], ["H", 0.1423, 0.0628, 0.2304], ["H", 0.9877, 0.8667, 0.2416], ["H", 0.174, 0.9787, 0.277], ["H", 0.4837, 0.2599, 0.8619], ["H", 0.0918, 0.6451, 0.8401], ["H", 0.4246, 0.1414, 0.9079], ["H", 0.928, 0.5349, 0.8363]]}, "structure_after_r2scan": {"lattice_angstrom": [[11.0, 0.0, 0.0], [-5.5, 9.526, 0.0], [0.0, 0.0, 23.57]], "sites_fractional": [["Mo", 0.2167, 0.7856, 0.0524], ["S", 0.8832, 0.4515, 0.9861], ["S", 0.8846, 0.4526, 0.1189], ["Mo", 0.3845, 0.1201, 0.0525], ["S", 0.0502, 0.7855, 0.9861], ["S", 0.05, 0.7847, 0.1185], ["Mo", 0.217, 0.2864, 0.0512], ["S", 0.8842, 0.952, 0.9858], ["S", 0.8841, 0.9525, 0.1187], ["Mo", 0.384, 0.6196, 0.0519], ["S", 0.0497, 0.2856, 0.9853], ["S", 0.051, 0.2857, 0.1181], ["Mo", 0.5512, 0.9529, 0.0526], ["S", 0.2168, 0.6194, 0.9858], ["S", 0.2173, 0.6187, 0.1184], ["Mo", 0.5508, 0.4532, 0.0517], ["S", 0.2169, 0.1183, 0.986], ["S", 0.2176, 0.1214, 0.1178], ["Mo", 0.7175, 0.7857, 0.0523], ["S", 0.384, 0.4535, 0.9847], ["S", 0.3836, 0.4525, 0.1178], ["Mo", 0.8841, 0.1189, 0.052], ["S", 0.5514, 0.7867, 0.986], ["S", 0.5505, 0.7854, 0.1186], ["Mo", 0.7178, 0.2856, 0.0528], ["S", 0.3841, 0.9524, 0.9865], ["S", 0.3839, 0.9531, 0.1187], ["Mo", 0.8837, 0.6187, 0.0522], ["S", 0.5525, 0.2868, 0.9867], ["S", 0.5511, 0.2873, 0.1187], ["Mo", 0.0505, 0.9519, 0.0524], ["S", 0.718, 0.6197, 0.9856], ["S", 0.7166, 0.6185, 0.1185], ["Mo", 0.0504, 0.4522, 0.052], ["S", 0.7172, 0.1192, 0.9861], ["S", 0.718, 0.1188, 0.1189], ["Mg", 0.427, 0.8761, 0.7714], ["Nb", 0.3209, 0.0555, 0.3929], ["O", 0.7241, 0.5585, 0.4353], ["O", 0.4542, 0.9362, 0.6883], ["O", 0.8209, 0.2784, 0.4684], ["O", 0.4702, 0.4592, 0.4638], ["O", 0.9543, 0.4929, 0.739], ["O", 0.619, 0.7707, 0.4382], ["O", 0.3489, 0.8071, 0.2464], ["Nb", 0.4796, 0.1292, 0.7188], ["O", 0.4466, 0.5307, 0.7735], ["O", 0.3959, 0.366, 0.6559], ["O", 0.2301, 0.2325, 0.8514], ["Nb", 0.9391, 0.6767, 0.5909], ["O", 0.2257, 0.1091, 0.4524], ["Nb", 0.6545, 0.1865, 0.4123], ["O", 0.2628, 0.9082, 0.4492], ["O", 0.5301, 0.4054, 0.8537], ["O", 0.5004, 0.2225, 0.3677], ["O", 0.7383, 0.4623, 0.2607], ["Nb", 0.5203, 0.8584, 0.6308], ["O", 0.8894, 0.0908, 0.5257], ["Nb", 0.9291, 0.6411, 0.449], ["O", 0.975, 0.0769, 0.4134], ["O", 0.5798, 0.1457, 0.2552], ["O", 0.3016, 0.9842, 0.5527], ["O", 0.6341, 0.5455, 0.7053], ["O", 0.0989, 0.7072, 0.6337], ["O", 0.7475, 0.3982, 0.81], ["O", 0.8423, 0.5436, 0.5223], ["Nb", 0.5983, 0.4243, 0.6394], ["O", 0.9418, 0.0481, 0.6476], ["O", 0.3319, 0.0001, 0.7689], ["O", 0.426, 0.2524, 0.7628], ["Mg", 0.3681, 0.5131, 0.6942], ["O", 0.9114, 0.8206, 0.5309], ["O", 0.1797, 0.5002, 0.6816], ["O", 0.0028, 0.8316, 0.4326], ["O", 0.6136, 0.5376, 0.5822], ["O", 0.1279, 0.9591, 0.2338], ["O", 0.8135, 0.8683, 0.737], ["O", 0.4874, 0.8012, 0.3499], ["O", 0.098, 0.9263, 0.8494], ["O", 0.5203, 0.7205, 0.6852], ["O", 0.3755, 0.7545, 0.5867], ["Nb", 0.6089, 0.4347, 0.7818], ["Mg", 0.7934, 0.9301, 0.3737], ["O", 0.6432, 0.3137, 0.5735], ["O", 0.3752, 0.5198, 0.372], ["Nb", 0.5006, 0.8558, 0.4348], ["O", 0.1672, 0.3169, 0.2757], ["O", 0.2237, 0.9647, 0.3339], ["O", 0.4011, 0.5631, 0.2615], ["O", 0.6887, 0.8685, 0.5921], ["Nb", 0.5934, 0.2884, 0.2914], ["Nb", 0.125, 0.9388, 0.498], ["O", 0.1606, 0.2783, 0.6144], ["Nb", 0.2699, 0.1861, 0.613], ["O", 0.1787, 0.028, 0.66], ["Nb", 0.4984, 0.119, 0.5528], ["Nb", 0.9947, 0.9437, 0.7017], ["Mg", 0.9323, 0.7594, 0.8164], ["O", 0.0169, 0.7837, 0.7369], ["O", 0.5923, 0.0514, 0.5965], ["O", 0.4161, 0.134, 0.8696], ["O", 0.009, 0.3152, 0.3744], ["Nb", 0.5693, 0.5864, 0.4055], ["O", 0.1335, 0.3391, 0.4724], ["Nb", 0.9462, 0.1999, 0.4593], ["O", 0.7545, 0.3143, 0.353], ["O", 0.6445, 0.3223, 0.71], ["Nb", 0.0925, 0.6604, 0.715], ["Nb", 0.7903, 0.6341, 0.3034], ["Mg", 0.8272, 0.3642, 0.5438], ["O", 0.4841, 0.008, 0.392], ["Mg", 0.3678, 0.4241, 0.8431], ["Nb", 0.0432, 0.3408, 0.6452], ["O", 0.7253, 0.0544, 0.4116], ["O", 0.3879, 0.2541, 0.5473], ["O", 0.8818, 0.7615, 0.247], ["O", 0.5087, 0.96, 0.4985], ["O", 0.1095, 0.0609, 0.5542], ["O", 0.3347, 0.6993, 0.4556], ["O", 0.989, 0.3979, 0.5837], ["O", 0.6182, 0.1118, 0.7631], ["Nb", 0.36, 0.3918, 0.3032], ["Nb", 0.3513, 0.683, 0.3004], ["O", 0.8237, 0.5255, 0.6335], ["Nb", 0.8096, 0.2838, 0.7628], ["O", 0.7225, 0.6482, 0.8042], ["O", 0.952, 0.6121, 0.8576], ["O", 0.2507, 0.232, 0.3572], ["Mg", 0.2891, 0.2968, 0.4843], ["Mg", 0.6126, 0.4373, 0.5101], ["O", 0.8884, 0.2461, 0.6942], ["O", 0.8992, 0.2572, 0.8162], ["O", 0.5611, 0.8177, 0.7975], ["Mg", 0.1972, 0.516, 0.4178], ["O", 0.1, 0.076, 0.7565], ["O", 0.0244, 0.5483, 0.4312], ["Nb", 0.229, 0.0856, 0.8156], ["O", 0.5588, 0.2183, 0.4755], ["O", 0.913, 0.6213, 0.3522], ["O", 0.9078, 0.809, 0.6332], ["O", 0.7312, 0.7378, 0.3502], ["O", 0.4278, 0.2945, 0.2612], ["Mg", 0.2886, 0.7971, 0.5208], ["O", 0.4476, 0.171, 0.6386], ["O", 0.5734, 0.4883, 0.3336], ["O", 0.9127, 0.0419, 0.3061], ["Nb", 0.6237, 0.7218, 0.7575], ["Nb", 0.0586, 0.1935, 0.3359], ["O", 0.0838, 0.7394, 0.5199], ["Mg", 0.9644, 0.4681, 0.3515], ["Nb", 0.8779, 0.9471, 0.5785], ["O", 0.1778, 0.585, 0.3341], ["O", 0.2379, 0.712, 0.7626], ["H", 0.4043, 0.9088, 0.2442], ["H", 0.1548, 0.052, 0.2206], ["H", 0.9791, 0.8488, 0.2399], ["H", 0.1736, 0.9682, 0.2713], ["H", 0.4707, 0.2399, 0.8715], ["H", 0.0395, 0.612, 0.8578], ["H", 0.4002, 0.0978, 0.908], ["H", 0.8763, 0.5166, 0.8454]]}, "definitions": "The barrier for holes is the channel's valence edge less the insulator's, and that for electrons is the insulator's conduction edge less the channel's. By our own rule, the glass's valence edge passes over one filled level for every 20 anions, which in oxides usually puts it 0.2 to 0.7 eV under the highest, and with nitrogen can put it further. Its conduction edge passes over up to as many empty levels that are spread over fewer than ten atoms.", "run_times": ["r²SCAN and HSE06 on the channel in our DFT code, 2 runs (3 to 12 atoms): 8 to 30 s each on 16 vCPUs (AMD EPYC, Intel Xeon).", "melt, quench and vibrations of the glass with PET-MAD, 6 runs (104 atoms): 2,151 to 2,569 s each on 4 vCPUs (AMD EPYC).", "r²SCAN relaxation of the glass in our DFT code, 6 runs (104 atoms): 253 to 961 s each on 16 vCPUs (AMD EPYC, Intel Xeon).", "levels of the glass in our DFT code, once with HSE06 and twice with dielectric-dependent PBE0, 6 runs (104 atoms): 271 to 392 s each on 16 vCPUs (AMD EPYC).", "melt and quench of the film with PET-MAD, 16 runs (125 atoms): 2,096 to 6,480 s each on 4 vCPUs (AMD EPYC).", "relaxation of the sheet on the film with PET-MAD and D3, 16 runs (161 atoms): 483 to 1,402 s each on 4 vCPUs (AMD EPYC).", "r²SCAN+rVV10 relaxation of the stack in our DFT code, 16 runs (161 atoms): 61 to 208 s each on 16 vCPUs (AMD EPYC, Intel Xeon)."]}